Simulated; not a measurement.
{"formula": "Ba2ScGaSe5", "space_group": "Cmc2_1", "property": "relaxed structure and formation energy", "method": {"name": "r²SCAN+rVV10", "program": "dft", "known_error": "On compounds with a large volume per atom in our tests, it missed measured formation enthalpies by 0.06 eV per atom and volumes by 1.7% on average. Its competing phases and elements may have used any of our builds. Put on one zero, their energies agreed within 0.13 meV per atom in nine of ten, but about one magnetic run in fifty ended in another state."}, "notes": ["A learned potential took the relaxation's first steps, and DFT finished it. No distortion of lower symmetry was looked for, except any that an order of spins or orbitals brings, so the crystal may be unstable against one.", "The hull is built from a list of measured and predicted phases of these elements, in the same method. Most of those were relaxed by a learned potential and then loosely by DFT, which in a few left the potential's cell as it was.", "In our tests the cohesive energies of 22 transition metals missed by 0.4 eV per atom on average, and a compound carries its elements' errors in proportion.", "A label such as Ba1 counts that element's sites, in the structure's order.", "The formation energy is relative to bcc Ba, hcp Sc (ferromagnetic in r²SCAN+rVV10, unlike the real metal; the moments lower that metal by about 40 meV per Sc atom), α-Ga and trigonal Se.", "Our list of phases has no other structure of this formula, so none was compared.", "The gap in r²SCAN+rVV10 is typically 20 to 30% too narrow, by our tests."], "values": {"formation_energy_eV_per_atom": -1.863, "energy_above_hull_meV_per_atom": 4, "cohesive_energy_eV_per_atom": 4.66, "band_gap_eV": 1.56, "gap_is_direct": true, "least_direct_gap_eV": 1.56, "density_g_per_cm3": 5.18, "volume_Å3_per_atom": 27.93, "magnetic_order": "none", "dimensions_of_bonding": 3, "is_polar": true, "nearest_neighbours_Å": {"Ga–Se": 2.35, "Sc–Se": 2.59, "Ba–Se": 3.21}, "neighbours": {"Ba1": "8 Se at 3.21 to 3.76 Å", "Ba2": "8 Se (7 at 3.22 to 3.46 and 1 at 4.02 Å) [1 more Se at 4.42 Å]", "Sc": "6 Se at 2.59 to 2.93 Å [ScSe₆ octahedron, uneven bonds, angles 83 to 99°]", "Ga": "4 Se (1 at 2.35, 1 at 2.47 and 2 at 2.49 Å) [GaSe₄ tetrahedron, angles 103 to 117°]", "Se1": "2 Ga at 2.49 Å (111° apart), 1 Sc at 2.93 Å and 2 Ba at 3.76 and 4.02 Å", "Se2": "2 Sc at 2.69 Å (99° apart) and 3 Ba at 3.27 Å", "Se3": "1 Ga at 2.47 Å, 2 Sc at 2.83 Å and 3 Ba (1 at 3.46 and 2 at 3.48 Å)", "Se4": "1 Sc at 2.59 Å and 4 Ba (2 at 3.21 and 2 at 3.22 Å)", "Se5": "1 Ga at 2.35 Å and 4 Ba (2 at 3.23 and 2 at 3.28 Å)"}, "shortest_distances_of_other_pairs_Å": {"Sc–Ga": 3.63, "Ba–Ga": 3.98}, "lowest_mixture_of_other_formulas": [{"formula": "BaSc2Se4", "space_group": "Pnma", "share_of_atoms": 0.389, "formation_energy_eV_per_atom": -2.143, "structure_is_by_analogy": true}, {"formula": "Ba2Ga2Se5", "space_group": "Pbca", "share_of_atoms": 0.333, "formation_energy_eV_per_atom": -1.531, "structure_is_by_analogy": true}, {"formula": "Ba5Ga2Se8", "space_group": "Cmce", "share_of_atoms": 0.278, "formation_energy_eV_per_atom": -1.884, "structure_is_from": "the Materials Project"}], "energy_above_that_mixture_meV_per_atom": 4}, "structure": {"cell": {"a": 4.107, "b": 18.608, "c": 13.159}, "sites": [["Ba", "4a", 0, 0.1216, 0], ["Ba", "4a", 0, 0.131, 0.3673], ["Sc", "4a", 0, 0.2073, 0.6631], ["Ga", "4a", 0, 0.4395, 0.2556], ["Se", "4a", 0, 0.05, 0.6501], ["Se", "4a", 0, 0.296, 0.0307], ["Se", "4a", 0, 0.3122, 0.3079], ["Se", "4a", 0, 0.3459, 0.6813], ["Se", "4a", 0, 0.5008, 0.4118]], "relaxed_in": "r²SCAN+rVV10", "before_relaxation": {"source": "a calculated one from the Alexandria database", "space_group": "Cmc2_1", "cell": {"a": 4.156, "b": 19.019, "c": 13.298}, "sites": [["Ba", "4a", 0, 0.1231, 0], ["Ba", "4a", 0, 0.1294, 0.3685], ["Sc", "4a", 0, 0.2084, 0.6629], ["Ga", "4a", 0, 0.4366, 0.254], ["Se", "4a", 0, 0.0542, 0.6479], ["Se", "4a", 0, 0.2954, 0.0308], ["Se", "4a", 0, 0.3109, 0.3072], ["Se", "4a", 0, 0.345, 0.6819], ["Se", "4a", 0, 0.4987, 0.4098]]}}, "notes_on_the_results": {"notes": ["Through its 8 Se, Ba1 shares faces with 3 Ba, edges with 3 Ba, 3 Sc and 2 Ga, and corners with 4 Ba, 3 Sc and 2 Ga. Through its 8 Se, Ba2 shares faces with 3 Ba and 1 Sc, edges with 3 Ba and 2 Sc, and corners with 4 Ba, 2 Sc and 5 Ga. Through its 6 Se, Sc shares a face with 1 Ba, edges with 5 Ba, 2 Sc and 2 Ga, and corners with 5 Ba. Through its 4 Se, Ga shares edges with 2 Ba and 2 Sc, and corners with 7 Ba and 2 Ga (Ga–Se–Ga 111°).", "The relaxed crystal is itself among the listed phases, one from Alexandria.", "No moments survive from a start with parallel spins.", "The band gap is direct, at Γ."]}, "run_times": {"relaxation_and_ground_state": ["The learned potential PET-MAD, first guess at the structure, which DFT may not use (18 atoms): 8 s on 4 vCPUs (Intel Xeon).", "r²SCAN+rVV10 single point (18 atoms, 20 k-points, spin-polarised): 50 s on 4 vCPUs (AMD EPYC).", "r²SCAN+rVV10 single point (18 atoms, 80 k-points): 17 s on 16 vCPUs (AMD EPYC).", "r²SCAN+rVV10 relaxation (18 atoms, 20 k-points, 7 steps): 20 s on 16 vCPUs (AMD EPYC).", "r²SCAN+rVV10 single point with band energies (18 atoms, 20 k-points, bands at 48 k-points): 23 s on 16 vCPUs (AMD EPYC).", "r²SCAN+rVV10 single point with band energies (18 atoms, 20 k-points, bands at 4 k-points): 29 s on 4 vCPUs (AMD EPYC).", "Together these used 22 vCPU-minutes."]}}